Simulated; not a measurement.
{"formula": "Rb3Sr2NpO6", "space_group": "C2/m", "property": "Bader charges", "method": {"name": "r²SCAN+U (U = 1 eV on Np), with Bader's analysis of the density", "program": "our DFT code", "known_error": "In our tests on over 100 crystals, our DFT code's and VASP's mean charges of an element differed by 0.01 e in the median, and by about 0.3 e at most, in perchlorates, where our DFT code's match a calculation with all the electrons."}, "notes": ["A Bader charge is not an oxidation state: in a salt it's usually smaller, and in an alloy it also counts how the atoms share the space.", "Our own script averages the atoms' charges, and gives any maximum of the density on a bond between two like atoms of a non-metal or metalloid to those atoms.", "The values leave out spin–orbit coupling.", "The remaining notes are on the crystal's structure and ground state.", "The ground state's moments on neptunium are the spins alone, without the orbital moments that spin–orbit coupling brings. The real moments on neptunium, and their order, may be quite different, or they may vanish.", "With spin–orbit coupling a gap in r²SCAN+U is usually too narrow, so it needn't be nearer the real one than the gap without.", "r²SCAN+U can choose the wrong magnetic order, or give one to a crystal that really has none."], "caution": "The crystal's structure or ground state is in some doubt; see the notes after the results.", "values": {"mean_charges_e": {"Rb": 0.81, "Sr": 1.57, "Np": 2.6, "O": -1.36}, "mean_basin_volumes_Å3": {"Rb": 24.7, "Sr": 17.4, "Np": 15.5, "O": 16.6}}, "structure": {"cell": {"a": 6.339, "b": 10.903, "c": 6.808, "beta": 107.82}, "sites": [["Rb", "2a", 0, 0, 0], ["Rb", "4g", 0, 0.3308, 0], ["Sr", "4h", 0, 0.1661, 0.5], ["Np", "2d", 0, 0.5, 0.5], ["O", "4i", 0.2694, 0, 0.684], ["O", "8j", 0.2069, 0.3558, 0.6822]], "relaxed_in": "r²SCAN+U (U = 1 eV on Np)", "starting_structure": "a calculated one from the Alexandria database"}, "ground_state": {"method": "r²SCAN+U", "program": "our DFT code", "energy_above_hull_meV_per_atom": 0, "magnetic_order": "ferromagnetic", "kind_of_order_is_decided_in_this_method": false}, "notes_on_the_results": {"notes": ["The remaining notes are on the crystal's structure and ground state.", "The magnetic order is undecided, since the lowest states are too close to rank with confidence.", "The gap depends on the order: in r²SCAN+U and on the same k-points, another state, with opposed spins and no net moment, has a gap that is 0.08 eV wider."]}, "run_times": {"this_property": ["Our DFT code, r²SCAN+U single point with Bader charges (12 atoms, 192 k-points, spin-polarised): 27 s on 16 vCPUs (Intel Xeon)."]}}